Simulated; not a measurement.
{"formula": "Nb2O2(SO4)3", "space_group": "Pna2_1", "property": "point defect", "of": {"defect": "Ta on Nb's site", "site": ["Nb", "4a", 0.0646, 0.1242, 0]}, "method": {"name": "HSE06 supercell at one k-point, with the atoms held where r²SCAN left them after a search in PBEsol, and corrected for its size", "program": "VASP 6.6.1, with our DFT code for the band gap and the permittivities, and pydefect 0.10.1 for the correction", "known_error": "Twelve levels of V to Ni in five semiconductors, none an oxide or halide, lay 0.2 eV too near the valence band on average and up to 0.75; it binds localised holes less deeply than our study in r²SCAN, by up to 2 eV in the widest gaps; those tests had no 4d or 5d guest."}, "notes": ["An electron that might trap itself beside it wasn't sought.", "Spin–orbit coupling is left out, though it is strong in the 5d shell of Ta, so any level or spin that involves that shell is less sure.", "The remaining notes are on the crystal's structure and ground state.", "In a wide-gap oxide of Ti, V, Nb, Ta, Mo or W, the gap in r²SCAN is typically 0 to 15% below the measured edge of absorption, by our tests."], "caution": "Some of these results are doubtful; see the notes after them.", "values": {"stable_charges": null, "transition_levels": null}, "structure": {"cell": {"a": 9.964, "b": 11.889, "c": 8.686}, "sites": [["Nb", "4a", 0.0646, 0.1242, 0], ["Nb", "4a", 0.1193, 0.6205, 0.0459], ["S", "4a", 0.0542, 0.1392, 0.4323], ["S", "4a", 0.1675, 0.496, 0.6546], ["S", "4a", 0.2413, 0.3562, 0.1101], ["O", "4a", 0.0074, 0.0389, 0.5185], ["O", "4a", 0.0386, 0.7667, 0.9661], ["O", "4a", 0.0533, 0.4615, 0.5463], ["O", "4a", 0.0581, 0.1161, 0.2694], ["O", "4a", 0.0691, 0.1312, 0.8069], ["O", "4a", 0.1141, 0.5739, 0.7689], ["O", "4a", 0.1234, 0.6497, 0.2348], ["O", "4a", 0.1282, 0.8218, 0.5386], ["O", "4a", 0.137, 0.281, 0.0421], ["O", "4a", 0.1869, 0.1733, 0.4917], ["O", "4a", 0.2121, 0.4693, 0.0445], ["O", "4a", 0.2368, 0.3996, 0.7109], ["O", "4a", 0.2425, 0.3546, 0.2736], ["O", "4a", 0.2459, 0.0627, 0.0427]], "relaxed_in": "r²SCAN", "starting_structure": "a measured one from the Crystallography Open Database"}, "ground_state": {"method": "r²SCAN", "program": "our DFT code", "energy_above_hull_meV_per_atom": 0, "magnetic_order": "none"}, "notes_on_the_results": {"notes": ["Charges from +2 to −2 were calculated, in a supercell of 76 atoms whose images lie 8.7 Å apart. There, at one mean-value k-point, away from Γ, VASP relaxed 18 defect structures with PBEsol, and then, with r²SCAN, the best at each charge that the defect held. A relaxation stops, often at its first step in the second functional, once it is predicted to gain under 4 meV more in the first or 8 meV in the second, and that gain is counted. One that runs out of steps may have up to 50 meV left. The size correction (after Kumagai and Oba) uses a static permittivity of 5.2 to 10.8 by axis. Of two sites it is on the one that is lowest at a charge of 0, by 0.00 eV in PBEsol. Its other charges were started only there, and on another site its levels may differ.", "VASP then ran HSE06 on two of the defect's structures and on the perfect cell, with the atoms held. Those are the states that were stable in r²SCAN or might become so, with any other spin that lay lowest in PBEsol but that neither of the two could hold, and the hybrid hasn't tested any other charge. The valence-band top is the perfect cell's highest level, moved by r²SCAN's step from its k-point to the true top, and the gap of 4.7 eV is HSE06's by our DFT code.", "Its levels in HSE06 aren't settled, since the study in r²SCAN, with self-interaction taken out, traps a hole on it, and the hybrid binds it less than that study does, and by under 0.6 eV if at all, on a structure from that study.", "Counting from the valence-band top, the study from r²SCAN's energies, in the same gap, has (+1/0) at 1.41 eV. That study's energy at a charge of +1 isn't plain r²SCAN's, whose self-interaction tends to spread a carrier. The trapped hole's energy is taken from its orbital, as calculated in the same structure without that carrier.", "These further numbers aren't settled. By HSE06's own states, at +1 and 0, (+1/0) lies 0.39 eV above the valence-band top."]}, "run_times": {"this_property": ["Our DFT code, r²SCAN single point (76 atoms, 12 k-points): 90 s on 4 vCPUs (Intel Xeon Platinum 8124M).", "Our DFT code, HSE06 single point with band energies (76 atoms, 4 k-points, bands at 3 k-points): 6.2 min on 32 vCPUs (Intel Xeon).", "Our DFT code, r²SCAN single point with band energies (76 atoms, 24 k-points, bands at 4 k-points): 94 s on 4 vCPUs (Intel Xeon 6975P-C).", "Our DFT code, r²SCAN DFPT Γ-point phonons, permittivity and Born charges with their ground state (76 atoms, 12 k-points, further k-points of its own for the field's response): 11 min on 16 vCPUs (Intel Xeon 6975P-C).", "pydefect, finite-size charge corrections, 23 runs: 2 to 5 s each on 4 vCPUs, summing to 63 s.", "Its runs, timed or not, include those on the perfect crystal, and the semilocal search for the defect's structures."]}}